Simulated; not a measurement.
{"formula": "CdSnSbP", "space_group": "Cc", "property": "point defect", "of": {"defect": "Sb vacancy"}, "method": {"name": "HSE06 supercell at one k-point, with the atoms held where r²SCAN+rVV10 left them after a search in PBEsol, and corrected for its size", "program": "VASP 6.6.1, with our DFT code for the band gap and the permittivities, our DFT code for the step to the valence-band top, and pydefect 0.10.1 for the correction", "known_error": "Seven anion vacancies' levels were 0.5 eV from measured ones on average. Any check of this hybrid's levels against measurement, here or in the notes, used r²SCAN's step from the supercell's highest filled level to the valence-band top. None was repeated with the hybrid's own step, which is used here. That step is calculated in our DFT code, and is taken to be the same in VASP."}, "notes": ["Charges from +3 to −1 were calculated, in a supercell of 48 atoms whose images lie 11.5 Å apart. There, at one mean-value k-point, away from Γ, VASP relaxed twelve defect structures with PBEsol, and then, with r²SCAN+rVV10, the best at each charge that the defect held. A relaxation stops, often at its first step in the second functional, once it is predicted to gain under 4 meV more in the first or 8 meV in the second, and that gain is counted. One that runs out of steps may have up to 50 meV left. The size correction (after Kumagai and Oba) uses a static permittivity of 13.7 to 14.7 by axis, from our DFT code's perturbation theory with r²SCAN. That functional gives this crystal a direct gap of only 0.31 eV, so the permittivity is a rough one, from a coarse k-mesh that avoids the points of high symmetry."], "caution": "Some of these results are doubtful; see the notes after them.", "structure": {"cell": {"a": 8.801, "b": 8.81, "c": 7.432, "beta": 125.24}, "sites": [["Cd", "4a", 0, 0.1485, 0], ["Sn", "4a", 0.0355, 0.3877, 0.5012], ["Sb", "4a", 0.1457, 0.121, 0.7504], ["P", "4a", 0.1446, 0.3806, 0.251]], "relaxed_in": "r²SCAN+rVV10", "starting_structure": "a calculated one from the Open Quantum Materials Database"}, "values": {"host_band_gap_eV": 0.59, "stable_charges": [1, 0, -1], "transition_levels": [{"charges": "+1/0", "above_valence_band_eV": null, "below_conduction_band_eV": null}, {"charges": "0/-1", "above_valence_band_eV": null, "below_conduction_band_eV": null}]}, "ground_state": {"method": "r²SCAN+rVV10", "program": "our DFT code", "energy_above_hull_meV_per_atom": 20, "magnetic_order": "none"}, "notes_on_the_results": {"notes": ["VASP then ran HSE06 on three of the defect's structures and on the perfect cell, with the atoms held. Those are the states that were stable in r²SCAN or might become so, and the hybrid hasn't tested any other charge. The valence-band top is the perfect cell's highest level, moved by HSE06's own step from its k-point to the true top, and the gap of 0.6 eV is HSE06's by our DFT code. These values leave out spin–orbit coupling, which narrows the ground state's gap by 0.07 eV. The step from the perfect cell's highest filled level to the valence-band top is 0.38 eV, by two HSE06 runs in our DFT code on r²SCAN+rVV10's structures: the perfect supercell at its one k-point, and the crystal's own cell on a k-mesh. Having only one k-point shifts that level, usually downwards through the exact exchange, and counting the step from it cancels that error.", "A carrier that is widely spread in r²SCAN isn't shown to be localised in the hybrid. In so small a cell its exchange with itself and the size correction then make its level too deep, so that isn't settled. In our tests such acceptors came out 0.15 to 0.35 eV deeper than measured.", "As the Fermi level rises through the gap, the defect's charge goes from +1 to 0, then −1. (+1/0) isn't settled, and came out 0.12 eV above the valence-band top and 0.46 eV below the conduction-band bottom. (0/−1) isn't settled, and came out 0.37 eV above the valence-band top and 0.22 eV below the conduction-band bottom.", "Counting from the valence-band top, the study from r²SCAN+rVV10's energies, in the same gap, has (0/−1) at 0.17 eV.", "At a charge of +1, its 2 nearest Sn (at first 2.80 Å away) move about 0.4 Å inwards, and its 2 nearest Cd (at first 2.82 Å away) move about 0.35 Å outwards. At a charge of 0, with one unpaired electron and 61% of the atoms' spin on two Sn, one Sb and one P, its 2 nearest Sn (at first 2.80 Å away) move about 0.45 Å inwards, and its 2 nearest Cd (at first 2.82 Å away) move about 0.35 Å outwards. At a charge of −1, its 2 nearest Sn (at first 2.80 Å away) move about 0.55 Å inwards, and its 2 nearest Cd (at first 2.82 Å away) move about 0.25 Å outwards.", "The remaining notes are on the crystal's structure and ground state.", "In r²SCAN+rVV10, a gap as narrow as this crystal's is often half the real one, or less."]}, "run_times": {"this_property": ["Our DFT code, r²SCAN single point, 2 runs (8 atoms): 9 s (36 k-points) and 16 s (180 k-points) on 4 vCPUs (Intel Xeon 6975P-C).", "Our DFT code, r²SCAN single point with band energies, 5 runs (8 atoms): from 8 s (100 k-points, bands at 1 k-point) to 52 s (100 k-points, bands at 177 k-points) on 4 vCPUs, summing to 1.8 min.", "Our DFT code, HSE06 single point with band energies (8 atoms, 75 k-points, bands at 4 k-points): 2.3 min on 16 vCPUs (AMD EPYC).", "Our DFT code, r²SCAN DFPT permittivity and Born charges with their ground state (8 atoms, 32 k-points): 2.9 min on 4 vCPUs (AMD EPYC 9R45).", "Our DFT code, r²SCAN DFPT Γ-point phonons with their ground state (8 atoms, 32 k-points): 21 min on 4 vCPUs (AMD EPYC 9R45).", "pydefect, finite-size charge corrections, 13 runs: 2 to 3 s each on 4 vCPUs, summing to 28 s.", "Our DFT code, HSE06 single point of the perfect supercell for the step to the valence-band top (48 atoms, 1 k-point): 10 s on 16 vCPUs (Intel Xeon).", "Our DFT code, HSE06 single point with band edges for the step to the valence-band top (8 atoms, 100 k-points): 10 s on 16 vCPUs (Intel Xeon).", "Its runs, timed or not, include those on the perfect crystal, and the semilocal search for the defect's structures."]}}